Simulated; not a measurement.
{"formula": "SrAu3Al2", "space_group": "Pnma", "property": "surface energy and work function", "of": {"face": "(0 0 1)", "termination": "Sr (out of SrAu), with Au (out of SrAu) at 1.33 Å and 2 Al at 1.42 Å beneath it as cut"}, "method": {"name": "r²SCAN on a slab", "program": "dft", "known_error": "In our r²SCAN tests, work functions were 0.2 eV too low on average and up to 0.7 (37 faces of 16 crystals), and five elements' mean surface energies within 21% of measurement; compounds' are untested."}, "notes": ["The surface stress is rough: in our test on one face of a metal, it went from 0.8 to 1.9 N/m with the mesh and the thickness.", "The cut isn't flat, but goes round some atoms.", "The cut breaks 16.5 Sr–Al (3.69 to 3.88 Å), 16.5 Sr–Au (3.33 to 4.08 Å), 11.0 Au–Al (2.55 to 2.64 Å), 5.5 Sr–Sr (4.21 Å) and 2.7 Au–Au (2.81 Å) bonds per nm², for the two new faces together.", "The slab is bare and stoichiometric. A learned potential (PET-OMat) chose its cut and starting positions, from which r²SCAN relaxed it. A reconstruction may have been missed, and no other thickness was tried.", "The values leave out spin–orbit coupling."], "values": {"surface_energy_J_per_m2": 1.06, "work_function_eV": 2.91, "tensile_surface_stress_averaged_over_directions_N_per_m": 0.3, "outer_atoms_move_out_from_slab_middle_A": {"Sr": -0.27}}, "structure": {"cell": {"a": 13.21, "b": 5.512, "c": 6.904}, "sites": [["Sr", "4c", 0.0896, 0.25, 0.1538], ["Au", "4c", 0.2838, 0.25, 0.846], ["Au", "4c", 0.3069, 0.25, 0.4417], ["Au", "4c", 0.493, 0.25, 0.9068], ["Al", "8d", 0.1515, 0.4999, 0.6412]], "relaxed_in": "r²SCAN", "starting_structure": "a calculated one from the Materials Project", "slab": {"atoms": 48, "thickness_A": 13.8, "surface_cell": {"a": 5.51, "b": 13.21, "gamma": 90.0}}}, "ground_state": {"method": "r²SCAN", "program": "dft", "energy_above_hull_meV_per_atom": 0, "magnetic_order": "none"}, "notes_on_the_results": {"notes": ["Another cut of this face gives 1.05 J/m²."]}, "run_times": {"this_property": ["The learned potential PET-OMat, first guess at the structure, which DFT may not use (24 atoms): 9 s on 4 vCPUs (Intel Xeon).", "The learned potential PET-OMat, screening and relaxations of candidate slabs, 3 runs (at most 112 atoms): from 80 s (1 face) to 5.5 min (13 faces) on 16 vCPUs (AMD EPYC), summing to 8.3 min.", "r²SCAN relaxation in a fixed cell (24 atoms, 42 k-points, cell with vacuum, 4 steps): 89 s on 4 vCPUs (Intel Xeon 6975P-C).", "r²SCAN relaxation in a fixed cell, 4 runs (48 atoms, 21 k-points, cell with vacuum): from 77 s (7 steps) to 1.7 min (6 steps) on 16 vCPUs (AMD EPYC), summing to 5.9 min.", "r²SCAN single point, 4 runs: from 2.4 min (24 atoms, 440 k-points) to 6.3 min (48 atoms, 40 k-points, cell with vacuum) on 4 vCPUs, summing to 14 min.", "r²SCAN single point, 4 runs: from 47 s (24 atoms, 500 k-points) to 1.8 min (48 atoms, 40 k-points, cell with vacuum) on 16 vCPUs (AMD EPYC), summing to 5.5 min.", "Together these used 6.3 vCPU-hours.", "These runs were for 5 cuts of its faces together."]}}